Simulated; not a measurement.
{"formula": "BaSr2CaNi", "space_group": "P4/mmm", "property": "magnetic ground state among collinear orders", "method": {"name": "r²SCAN", "program": "dft", "known_error": "On metals of V to Ni other than oxides and halides in our tests, it told rightly whether a magnet has a net moment or is an antiferromagnet in 82 of 96, made strong magnets' net moments 14% too large on average, and gave moments to 13 of 22 that have no magnetic order. Its competing phases and elements may have used any of our builds. Put on one zero, their energies agreed within 0.13 meV per atom in nine of ten, but about one magnetic run in fifty ended in another state."}, "structure": {"cell": {"a": 6.009, "c": 6.057}, "sites": [["Ba", "1a", 0, 0, 0], ["Sr", "2e", 0, 0.5, 0.5], ["Ca", "1c", 0.5, 0.5, 0], ["Ni", "1b", 0, 0, 0.5]], "relaxed_in": "r²SCAN", "starting_structure": "a calculated one from the Alexandria database"}, "values": {"magnetic_order": "none", "kind_of_order_is_decided_in_this_method": true, "net_moment_μB_per_formula_unit": 0.0}, "ground_state": {"method": "r²SCAN", "program": "dft", "energy_above_hull_meV_per_atom": 109}, "notes_on_the_results": {"notes": ["No lower state came from starting with parallel or opposed spins. The first, coarse run had moments, which died in the relaxation."]}}